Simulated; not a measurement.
{"formula": "Na3Sc2PaS6", "space_group": "C2/m", "property": "electric field gradients and quadrupole couplings", "method": {"name": "r²SCAN", "program": "dft", "known_error": "In our tests on 74 crystals, none a known magnet or with a U, 83 quadrupole couplings lay typically 10% from the measured ones, but small ones can be far off, and in four salts with nearly degenerate d orbitals Fe's Mössbauer splittings were mostly 1.6 to 3 times too large."}, "notes": ["The gradients are for atoms at rest. Vzz is the tensor's principal value of largest size. A coupling is the size of eQVzz/h, for the isotope's tabulated quadrupole moment Q (Stone, IAEA, INDC(NDS)-0833, 2021). A site's number counts its element's sites in the structure's order.", "Spin–orbit coupling is left out, which can move the gradients at and beside Pa. In our tests it moved some heavy elements' by next to nothing, and Bi's in Bi₂Se₃ by over half.", "The gradients are those of the magnetic state, whose order, uneven filling of the orbitals or slight distortion can give a site a gradient or an asymmetry that the structure's symmetry forbids. Where it makes a site's atoms differ, the largest is given. An NQR line leaves out the hyperfine field of that order, which would split it.", "The remaining notes are on the crystal's structure and ground state.", "Few compounds of Pa have been made, so a missing competing phase is likelier than usual.", "A partly filled 5f shell has several states in r²SCAN, and a calculation can end in one that is up to 0.1 eV per atom above the lowest, with another gap and another ranking of the magnetic orders.", "r²SCAN puts the filled 5f levels of protactinium too high and the empty ones too low, which can close a gap.", "r²SCAN can give a metal moments that are too large, or that the real one lacks, and can choose the wrong order."], "caution": "Some of these results are doubtful; see the notes after them.", "structure": {"cell": {"a": 6.654, "b": 11.53, "c": 6.997, "beta": 108.52}, "sites": [["Na", "2a", 0, 0, 0], ["Na", "4g", 0, 0.3343, 0], ["Sc", "4h", 0, 0.1668, 0.5], ["Pa", "2d", 0, 0.5, 0.5], ["S", "4i", 0.2304, 0, 0.7249], ["S", "8j", 0.2472, 0.3277, 0.7243]], "relaxed_in": "r²SCAN", "starting_structure": "a calculated one from the Alexandria database"}, "values": {"sites": {"Na1": {"Vzz_1e21_V_per_m2": -0.42, "asymmetry": 0.17, "Vzz_axis": "at 19° to its shortest bond (to S)", "isotope": "23Na", "quadrupole_coupling_size_MHz": 1.06, "highest_NQR_line_MHz": 0.532}, "Na2": {"Vzz_1e21_V_per_m2": -0.3, "asymmetry": 0.52, "Vzz_axis": "at 44° to its shortest bond (to S)", "isotope": "23Na", "quadrupole_coupling_size_MHz": 0.762, "highest_NQR_line_MHz": 0.398}, "Sc": {"Vzz_1e21_V_per_m2": 0.06, "asymmetry": 0.52, "isotope": "45Sc", "quadrupole_coupling_size_MHz": 0.34, "highest_NQR_line_MHz": 0.071}, "Pa": {"Vzz_1e21_V_per_m2": null}, "S1": {"Vzz_1e21_V_per_m2": -2.16, "asymmetry": 0.1, "isotope": "33S", "quadrupole_coupling_size_MHz": 3.62, "highest_NQR_line_MHz": 1.81}, "S2": {"Vzz_1e21_V_per_m2": -2.15, "asymmetry": 0.15, "isotope": "33S", "quadrupole_coupling_size_MHz": 3.6, "highest_NQR_line_MHz": 1.81}}}, "ground_state": {"method": "r²SCAN", "program": "dft", "energy_above_hull_meV_per_atom": 35, "magnetic_order": "antiferromagnetic"}, "notes_on_the_results": {"notes": ["In 10²¹ V/m², Vzz comes out as +9.92 (asymmetry 0.06) at Pa. That isn't given as a value, since the f shell may be partly filled, and this calculation can't be relied on for which of its orbitals are filled.", "At Sc, S1 and S2, a coarser mesh of k-points may change the gradient by up to a quarter, or by 0.04 × 10²¹ V/m² where it is small.", "The remaining notes are on the crystal's structure and ground state.", "The ground state's moments on protactinium are the spins alone, without the orbital moments that spin–orbit coupling brings. The real moments on protactinium, and their order, may be quite different, or they may vanish."]}, "run_times": {"this_property": ["r²SCAN single point with electric field gradients, 2 runs (24 atoms, spin-polarised): 5.0 min (245 k-points) and 5.8 min (405 k-points) on 16 vCPUs (Intel Xeon)."]}}